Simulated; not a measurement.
{"formula": "HfPt", "space_group": "Cmcm", "property": "relaxed structure and ground state", "method": {"name": "r²SCAN+D3", "program": "dft", "in_general": "The crystal is relaxed with density functional theory in a plane-wave PAW code, using r²SCAN+D3, with spin. That is r²SCAN, a meta-GGA functional, with the D3(BJ) correction for dispersion forces. DFT starts from a learned potential's guess (PET-MAD or PET-OMat) where that lies near the starting structure, and from the starting structure too where the guess goes far. A few collinear magnetic orders are tried wherever a moment survives, and the relaxation keeps the starting symmetry unless such an order lowers it. All this is at 0 K, for perfectly ordered crystals, without zero-point energy, spin–orbit coupling or a Hubbard U. D3 adds an attraction between pairs of atoms, whose strength goes by their elements and their numbers of neighbours. It is used with Becke–Johnson damping and without its three-body term. D4 has one, but its pair terms differ too, since they depend on charges and have other fitted numbers. In the binding between layers, chains or molecules, that difference outweighed the triples in about half of 38 crystals that we compared. For some elements the pairs' strength can change abruptly with the number of neighbours, which put steps of up to 75 meV per atom in the energies of their measured crystals as we scaled the cells. Such steps turned up with Cr, Mn, Fe, Co, Ni, Ge, Mo, Tc, Ru, Pd, In, Sn, W, Re, Tl and Pb, though seldom with some of them."}, "structure": {"cell": {"a": 3.358, "b": 10.28, "c": 4.268}, "sites": [["Hf", "4c", 0, 0.1423, 0.25], ["Pt", "4c", 0, 0.4075, 0.25]], "relaxed_in": "r²SCAN+D3", "starting_structure": "a calculated one from the Materials Project", "before_relaxation": {"space_group": "Cmcm", "cell": {"a": 3.37, "b": 10.32, "c": 4.263}, "sites": [["Hf", "4c", 0, 0.1423, 0.25], ["Pt", "4c", 0, 0.4069, 0.25]]}}, "values": {"volume_Å3_per_atom": 18.42, "density_g_per_cm3": 16.84, "formation_energy_eV_per_atom": -1.211, "band_gap_eV": 0.0, "magnetic_order": "none"}, "notes_on_the_results": {"notes": ["Relaxed HfPt: space group Cmcm, 4 atoms in the primitive cell, 18.42 Å³ per atom, 16.84 g/cm³", "Neighbours: Hf has 7 Pt (1 at 2.73, 4 at 2.76 and 2 at 2.94 Å) and 6 Hf (2 at 3.36 and 4 at 3.50 Å). Pt has 7 Hf (1 at 2.73, 4 at 2.76 and 2 at 2.94 Å) and 2 Pt at 2.86 Å.", "Formation energy: −1.211 eV per atom, from hcp Hf (space group P6_3/mmc) and fcc Pt (space group Fm-3m).", "Magnetism: no moments. No lower state came from starting with parallel spins.", "Band gap (r²SCAN+D3): none, so it is a metal. The density of states at the Fermi level, averaged over about 0.1 eV, is 0.39 per eV per atom."]}, "run_times": {"this_calculation": ["r²SCAN+D3 single point, 4 runs (4 atoms): from 4 s (432 k-points, light settings) to 14 s (144 k-points, spin-polarised) on 4 vCPUs, summing to 31 s.", "r²SCAN+D3 relaxation (4 atoms, 540 k-points, 6 steps): 11 s on 4 vCPUs (AMD EPYC).", "r²SCAN+D3 relaxation (4 atoms, 3,000 k-points, 5 steps): 22 s on 16 vCPUs (AMD EPYC).", "r²SCAN+D3 single point with band energies (4 atoms, 576 k-points, bands at 490 k-points): 28 s on 4 vCPUs (Intel Xeon).", "s-dftd3, D3 dispersion energies at several volumes (4 atoms): 1 s on 4 vCPUs (AMD EPYC).", "Together these used 11 vCPU-minutes."]}}